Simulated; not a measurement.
{"formula": "Mn3FeIr4", "space_group": "Pmmm", "property": "orbital make-up of the electronic states", "method": {"name": "r²SCAN, with Löwdin's projections of the states", "program": "our DFT code", "known_error": "In our tests on 61 crystals, our DFT code and VASP agreed within 0.05 eV on a centre and 1 point on a share nine times in ten, but another choice of orbitals often changes a share by 10 to 60% of itself, and typically moves a centre by 0.1 eV, or by 0.3 for an early metal's d and 0.7 for a metal's p."}, "notes": ["Our DFT code projects the states on free atoms' orbitals, made orthogonal by Löwdin's method, and our own script averages over energy, so counts and shares are approximate.", "A shell's centre is the mean energy of the middle 80% of its filled states, over all its element's atoms, and its marks are the means around their 10% and 90% points. Its count includes its share of the bonds, so a formally empty shell has one too.", "Energies are from the Fermi level, and states are counted down to −12 eV. A shell may have gaps between its marks, so its centre is a mean and needn't be a level. Weight in a distant band can pull a mark far out, and the centre too.", "Densities of states are of both spins, and are converged to about 5%, except beside narrow peaks and in dips. Those at the Fermi level are averaged over about 0.1 eV, so beside a steep edge they take in its tail.", "The rest of the states lies in shells that aren't named, such as most elements' outer s, or in no orbital, as between the atoms. Most metals' empty p shells aren't projected on, so their neighbours' counts and shares take in part of that weight.", "These states are calculated without spin–orbit coupling, which would split Ir 5d.", "The remaining notes are on the crystal's structure and ground state.", "r²SCAN puts the magnetic metals Cr, Fe and Co too low in energy beside many of their compounds, so one that has been made can seem unstable, most of all where that element is among its competing phases.", "r²SCAN can give a metal moments that are too large, or that the real one lacks, and can choose the wrong order.", "r²SCAN's large moments on Mn made several metals' volumes over 5% too large in our tests."], "structure": {"cell": {"a": 3.571, "b": 3.89, "c": 7.781}, "sites": [["Mn", "1a", 0, 0, 0], ["Mn", "2r", 0, 0.5, 0.2502], ["Fe", "1c", 0, 0, 0.5], ["Ir", "1f", 0.5, 0.5, 0], ["Ir", "1h", 0.5, 0.5, 0.5], ["Ir", "2s", 0.5, 0, 0.2525]], "relaxed_in": "r²SCAN", "starting_structure": "a calculated one from the Alexandria database"}, "values": {"filled_shells": {"Mn 3d": {"electrons_per_atom": 5.6, "centre_eV": -3.21, "lower_mark_eV": -5.4, "upper_mark_eV": -1.2}, "Fe 3d": {"electrons_per_atom": 6.5, "centre_eV": -3.83, "lower_mark_eV": -5.8, "upper_mark_eV": -1.3}, "Ir 5d": {"electrons_per_atom": 8.0, "centre_eV": -3.44, "lower_mark_eV": -5.8, "upper_mark_eV": -1.0}}, "states_at_the_fermi_level_per_eV_per_atom": 0.66, "mean_states_per_eV_per_atom_in_ranges_from_the_fermi_level": {"−1.5 to 0 eV": 0.79, "−0.3 to 0 eV": 0.58, "0 to 0.3 eV": 0.66, "0 to 1.5 eV": 0.82}, "shares_at_the_fermi_level_percent": {"Ir 5d": 62, "Mn 3d": 20, "Fe 3d": 10, "the rest": 7}, "states_at_the_fermi_level_per_eV_per_atom_of_its_element": {"Mn 3d": 0.36, "Fe 3d": 0.55, "Ir 5d": 0.81}}, "ground_state": {"method": "r²SCAN", "program": "our DFT code", "energy_above_hull_meV_per_atom": 30, "magnetic_order": "ferrimagnetic"}, "notes_on_the_results": {"notes": ["Within 1.5 eV of the Fermi level the density of states, per eV and atom and averaged over about 0.1 eV, is highest (1.20) at the lower end of that range. Within 1.5 eV of the Fermi level it is lowest (0.51) at −0.30 eV."]}, "run_times": {"this_property": ["Our DFT code, r²SCAN single point with density of states (8 atoms, 450 k-points, 2,754-point k-mesh for the density of states, spin-polarised): 92 s on 16 vCPUs (Intel Xeon)."]}}